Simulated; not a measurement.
{"formula": "Ca3Ga11", "space_group": "Immm", "property": "Bader charges", "method": {"name": "r²SCAN, with Bader's analysis of the density", "program": "our DFT code", "known_error": "In our tests on over 100 crystals, our DFT code's and VASP's mean charges of an element differed by 0.01 e in the median, and by about 0.3 e at most, in perchlorates, where our DFT code's match a calculation with all the electrons."}, "notes": ["Sites are numbered by element in the order of the structure's list, and are given only where an element's atoms differ by 0.05 e or more.", "A Bader charge is not an oxidation state: in a salt it's usually smaller, and in an alloy it also counts how the atoms share the space.", "Our own script averages the atoms' charges, and gives any maximum of the density on a bond between two like atoms of a non-metal or metalloid to those atoms.", "Electrons between the atoms, as in an electride, count as an atom's unless the density has a maximum there."], "structure": {"cell": {"a": 4.319, "b": 9.914, "c": 12.84}, "sites": [["Ca", "2a", 0, 0, 0], ["Ca", "4i", 0, 0, 0.3161], ["Ga", "2d", 0.5, 0, 0.5], ["Ga", "4h", 0, 0.2076, 0.5], ["Ga", "8l", 0, 0.2735, 0.1493], ["Ga", "8l", 0, 0.3728, 0.34]], "relaxed_in": "r²SCAN", "starting_structure": "a calculated one from the Alexandria database"}, "values": {"mean_charges_e": {"Ca": 1.36, "Ga": -0.37}, "charges_of_unlike_sites_e": {"Ga1": -0.26, "Ga2": -0.28, "Ga3": -0.34, "Ga4": -0.47}, "mean_basin_volumes_Å3": {"Ca": 14.1, "Ga": 21.1}}, "ground_state": {"method": "r²SCAN", "program": "our DFT code", "energy_above_hull_meV_per_atom": 48, "magnetic_order": "none"}, "run_times": {"this_property": ["Our DFT code, r²SCAN single point with Bader charges (14 atoms, 324 k-points): 15 s on 16 vCPUs (AMD EPYC)."]}}